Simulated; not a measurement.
{"formula": "C4H13Na5O16P2", "space_group": "C2/c", "property": "band gap under pressure", "method": {"name": "r²SCAN+rVV10, from cells of slightly less and more volume with the shape and atoms relaxed, at 0 K", "program": "dft", "known_error": "In our tests of r²SCAN on nine mostly stiff crystals without moments, the gap's dE/d ln V was on average 1.0 eV from the measured one and its dE/dP 7 meV per GPa, though a soft crystal's error per GPa can be many times that."}, "notes": ["The remaining notes are on the crystal's structure and ground state.", "The gap in r²SCAN+rVV10 is typically 20 to 30% too narrow, by our tests."], "structure": {"cell": {"a": 6.864, "b": 17.675, "c": 12.978, "beta": 97.39}, "sites": [["Na", "4e", 0, 0.3277, 0.25], ["Na", "8f", 0.1123, 0.1554, 0.8561], ["Na", "8f", 0.1874, 0.4854, 0.6022], ["H", "4a", 0, 0, 0], ["H", "8f", 0.0245, 0.3833, 0.4419], ["H", "8f", 0.0111, 0.2984, 0.0271], ["H", "8f", 0.1087, 0.1335, 0.1394], ["H", "8f", 0.1676, 0.2246, 0.5899], ["H", "8f", 0.1484, 0.186, 0.479], ["H", "8f", 0.1315, 0.3687, 0.8518], ["C", "8f", 0.2436, 0.1204, 0.191], ["C", "8f", 0.2447, 0.3273, 0.7145], ["P", "8f", 0.2124, 0.0283, 0.6489], ["O", "8f", 0.0034, 0.023, 0.5872], ["O", "8f", 0.0736, 0.2096, 0.5301], ["O", "8f", 0.0633, 0.3399, 0.0725], ["O", "8f", 0.1336, 0.4748, 0.4245], ["O", "8f", 0.2248, 0.0935, 0.7237], ["O", "8f", 0.2338, 0.2574, 0.732], ["O", "8f", 0.2481, 0.3567, 0.6265], ["O", "8f", 0.2425, 0.0441, 0.2251]], "relaxed_in": "r²SCAN+rVV10", "starting_structure": "a measured one from the Crystallography Open Database"}, "values": {"gap_slope_with_pressure_meV_per_GPa": -53.6, "gap_slope_with_log_volume_eV": 2.09, "least_direct_gap_slope_with_log_volume_eV": 1.99, "hydrostatic_bulk_modulus_GPa": 39.0}, "ground_state": {"method": "r²SCAN+rVV10", "program": "dft", "energy_above_hull_meV_per_atom": 75, "band_gap_eV": 5.61, "magnetic_order": "none"}, "notes_on_the_results": {"notes": ["With 2% less and more volume (steps of 0.02 in ln V), and the shape and atoms relaxed, the pressure changes by +0.82 and −0.74 GPa, which is a bulk modulus of 39.0 GPa. Each 1% of volume changes a by 0.39%, b by 0.26% and c by 0.34%, and the angles too.", "The r²SCAN+rVV10 gap changes by −43 meV when squeezed and by +40 meV when stretched, so dE/d ln V is 2.09 eV and dE/dP is −53.6 meV per GPa.", "The least direct gap changes by −43 meV when squeezed and by +37 meV when stretched, so its dE/d ln V is 1.99 eV and its dE/dP is −51.0 meV per GPa."]}, "run_times": {"this_property": ["r²SCAN+rVV10 relaxation in a fixed cell, 9 runs (80 atoms, 75 k-points): from 46 s (8 steps) to 3.4 min (9 steps) on 16 vCPUs, summing to 19 min.", "r²SCAN+rVV10 single point with band energies, 3 runs (80 atoms, bands at 29 k-points): from 12 s (16 k-points) to 31 s (12 k-points) on 16 vCPUs, summing to 57 s.", "Together these used 5.3 vCPU-hours."]}}